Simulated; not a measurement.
{"formula": "Sr3CaHf4O12", "space_group": "Pm", "property": "point defect", "of": {"defect": "Hf vacancy", "site": ["Hf", "2c", 0.4928, 0.2525, 0.9738]}, "method": {"name": "HSE06 supercell at one k-point, with the atoms held where r²SCAN left them after a search in PBEsol, and corrected for its size", "program": "VASP 6.6.1, with our DFT code for the band gap and the permittivities, and pydefect 0.10.1 for the correction"}, "notes": ["Each charge's spin was chosen at a k-point that splits degenerate levels, and in PBEsol unless another came close there, so a higher one may be the true one. Only the nearest neighbours are listed, so longer bonds may be left out.", "The remaining notes are on the crystal's structure and ground state.", "The gap in r²SCAN is typically 20 to 30% too narrow, by our tests."], "caution": "Some of these results are doubtful; see the notes after them.", "structure": {"cell": {"a": 5.718, "b": 8.121, "c": 5.782, "beta": 90.16}, "sites": [["Sr", "1a", 0, 0, 0], ["Sr", "1a", 0.4846, 0, 0.507], ["Sr", "1b", 0.4981, 0.5, 0.4436], ["Ca", "1b", 0.9856, 0.5, 0.9306], ["Hf", "2c", 0.4928, 0.2525, 0.9738], ["Hf", "2c", 0.9938, 0.2519, 0.4712], ["O", "1a", 0.5635, 0, 0.9655], ["O", "1a", 0.9202, 0, 0.4485], ["O", "1b", 0.0655, 0.5, 0.5124], ["O", "1b", 0.3994, 0.5, 0.9856], ["O", "2c", 0.2092, 0.2093, 0.757], ["O", "2c", 0.2846, 0.2158, 0.2631], ["O", "2c", 0.7085, 0.2872, 0.6882], ["O", "2c", 0.7877, 0.3009, 0.1794]], "relaxed_in": "r²SCAN", "starting_structure": "a calculated one from the Materials Project"}, "values": {"host_band_gap_eV": 5.91, "stable_charges": [4, 0, -4], "further_charges_may_be_stable": true, "transition_levels": [{"charges": "+4/0", "above_valence_band_eV": 1.45, "below_conduction_band_eV": 4.45}, {"charges": "0/-4", "above_valence_band_eV": 1.84, "below_conduction_band_eV": 4.07}]}, "ground_state": {"method": "r²SCAN", "program": "our DFT code", "energy_above_hull_meV_per_atom": 8, "magnetic_order": "none"}, "notes_on_the_results": {"notes": ["Charges from +4 to −4 were calculated, in a supercell of 80 atoms whose images lie 11.4 Å apart. There, at one mean-value k-point, away from Γ, VASP relaxed 95 defect structures with PBEsol, and then, with r²SCAN, the best at each charge that the defect held. A relaxation stops, often at its first step in the second functional, once it is predicted to gain under 4 meV more in the first or 8 meV in the second, and that gain is counted. One that runs out of steps may have up to 50 meV left. The size correction (after Kumagai and Oba) uses a static permittivity of 26 to 33 by axis. Of two sites it is on the one that is lowest at a charge of −4, by 0.07 eV in PBEsol. Its other charges were started only there, and on another site its levels may differ.", "VASP then ran HSE06 on ten of the defect's structures and on the perfect cell, with the atoms held. Those are the states that were stable in r²SCAN or might become so, and the hybrid hasn't tested any other charge. The valence-band top is the perfect cell's highest level, moved by r²SCAN's step from its k-point to the true top, and the gap of 5.9 eV is HSE06's by our DFT code. These values leave out spin–orbit coupling, which narrows the ground state's gap by 0.09 eV.", "As the Fermi level rises through the gap, the defect's charge goes from +4 to 0, then −4. (+4/0) lies 1.45 eV above the valence-band top and 4.45 eV below the conduction-band bottom. It takes more than one electron at once (negative U), and there the charge +3 lies 0.50 eV higher, +2 lies 0.02 eV higher and +1 lies 0.32 eV higher. (0/−4) lies 1.84 eV above the valence-band top and 4.07 eV below the conduction-band bottom. It takes more than one electron at once (negative U), and there the charge −1 lies 0.36 eV higher, −2 lies 0.48 eV higher and −3 lies 0.41 eV higher.", "Counting from the valence-band top, the study from r²SCAN's energies, in the same gap, has (+4/0) at 1.46 eV; (0/−4) at 1.77 eV.", "At a charge of −4, its 6 nearest O (at first 2.08 Å away) move about 0.15 Å outwards. At a charge of 0, one O atom nearby moves 1.9 Å, and then has 2 O at 1.46 to 1.48 Å. At a charge of +4, with two unpaired electrons and 90% of the atoms' spin on five O, one O atom nearby moves 1.5 Å, and then has 1 O at 1.41 Å, while 2 other O atoms move 1.3 to 1.4 Å, and 6 atoms have between them formed 3 O–O bonds of 1.40 Å.", "At a charge of +1, HSE06 leaves a force of 2.0 eV/Å, net of any in the perfect cell, on an atom of a localised state that misses being stable by 0.32 eV, so that state might gain up to some tenths of an eV by relaxing.", "At a charge of 0 and −4 at least one starting structure didn't settle, or rearranged the whole cell, and is left out. At a charge of −2 or above, the vacancy's holes can bond the anions around it in many ways. So further starting structures brought those anions together, or moved one towards the empty site. The most promising new structures, if any, were also relaxed in r²SCAN, and count where it finds them clearly lower. A still lower one isn't ruled out.", "HSE06 often makes so wide a gap too narrow, by a few tenths of an eV or, in the widest, by over 2 eV, so levels may lie further from one edge or both than is given, and one just inside the true gap may be missed."], "on_the_method": {"known_error": "This sort of defect wasn't checked systematically, but donors' levels deeper than 0.1 eV were 0.3 eV from measured ones on average, and anion vacancies' 0.5 eV."}}, "run_times": {"this_property": ["Our DFT code, r²SCAN single point (20 atoms, 36 k-points): 29 s on 4 vCPUs (Intel Xeon).", "Our DFT code, HSE06 single point with band energies (20 atoms, 24 k-points, bands at 1 k-point): 89 s on 16 vCPUs (Intel Xeon).", "Our DFT code, r²SCAN single point with band energies (20 atoms, 64 k-points, bands at 4 k-points): 43 s on 4 vCPUs (Intel Xeon).", "Our DFT code, r²SCAN DFPT Γ-point phonons, permittivity and Born charges with their ground state (20 atoms, 36 k-points, further k-points of its own for the field's response): 1.8 min on 16 vCPUs (Intel Xeon).", "pydefect, finite-size charge corrections, 106 runs: 1 to 4 s each on 4 vCPUs, summing to 2.8 min.", "Its runs, timed or not, include those on the perfect crystal, and the semilocal search for the defect's structures."]}}